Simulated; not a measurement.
{"formula": "RbNiUTe3", "space_group": "P2_1/m", "property": "Bader charges", "method": {"name": "r²SCAN+rVV10, with Bader's analysis of the density", "program": "our DFT code", "known_error": "In our tests on over 100 crystals, our DFT code's and VASP's mean charges of an element differed by 0.01 e in the median, and by about 0.3 e at most, in perchlorates, where our DFT code's match a calculation with all the electrons."}, "notes": ["Sites are numbered by element in the order of the structure's list, and are given only where an element's atoms differ by 0.05 e or more.", "A Bader charge is not an oxidation state: in a salt it's usually smaller, and in an alloy it also counts how the atoms share the space.", "Our own script averages the atoms' charges, and gives any maximum of the density on a bond between two like atoms of a non-metal or metalloid to those atoms.", "Electrons between the atoms, as in an electride, count as an atom's unless the density has a maximum there.", "The values leave out spin–orbit coupling.", "The remaining notes are on the crystal's structure and ground state.", "A partly filled 5f shell has several states in r²SCAN, and a calculation can end in one that is up to 0.1 eV per atom above the lowest, with another gap and another ranking of the magnetic orders. In our tests, r²SCAN's volumes for metals with moments on uranium ran from 4% too small to 7% too large.", "DFT can miss strong correlation in the 5f bands of uranium, so the real states at the Fermi level may be quite different.", "r²SCAN+rVV10 can give a metal moments that are too large, or that the real one lacks, and can choose the wrong order."], "caution": "The crystal's structure or ground state is in some doubt; see the notes after the results.", "values": {"mean_charges_e": {"Rb": 0.79, "Ni": 0.08, "U": 1.69, "Te": -0.85}, "charges_of_unlike_sites_e": {"Te1": -0.93, "Te2": -1.06, "Te3": -0.57}, "mean_basin_volumes_Å3": {"Rb": 28.6, "Ni": 15.2, "U": 22.5, "Te": 42.6}}, "structure": {"cell": {"a": 10.159, "b": 4.195, "c": 10.224, "beta": 113.11}, "sites": [["Rb", "2e", 0.2124, 0.25, 0.2449], ["Ni", "2e", 0.0855, 0.25, 0.5946], ["U", "2e", 0.6848, 0.25, 0.1553], ["Te", "2e", 0.1053, 0.25, 0.8567], ["Te", "2e", 0.531, 0.25, 0.8242], ["Te", "2e", 0.8162, 0.25, 0.4774]], "relaxed_in": "r²SCAN+rVV10", "starting_structure": "a calculated one from the Alexandria database"}, "ground_state": {"method": "r²SCAN+rVV10", "program": "our DFT code", "energy_above_hull_meV_per_atom": 56, "magnetic_order": "ferrimagnetic"}, "notes_on_the_results": {"notes": ["The basins leave out 3% of the cell, where the density is under 0.001 electrons per bohr³.", "The remaining notes are on the crystal's structure and ground state.", "The ground state's moments on uranium are the spins alone, without the orbital moments that spin–orbit coupling brings. The real moments on uranium, and their order, may be quite different, and in many such metals they vanish."]}, "run_times": {"this_property": ["Our DFT code, r²SCAN+rVV10 single point with Bader charges (12 atoms, 240 k-points, spin-polarised): 2.1 min on 16 vCPUs (Intel Xeon)."]}}